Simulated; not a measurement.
{"formula": "CsNa(SH)2", "space_group": "I4/m", "property": "electric field gradients and quadrupole couplings", "method": {"name": "r²SCAN", "program": "dft", "known_error": "In our tests on 74 crystals, 83 quadrupole couplings of various elements lay typically 10% from the measured ones, and within 25% four times in five, though small ones can be far off."}, "notes": ["The gradients are for atoms at rest. Vzz is the tensor's principal value of largest size. A coupling is the size of eQVzz/h, for the isotope's tabulated quadrupole moment Q (Stone, IAEA, INDC(NDS)-0833, 2021).", "Our tests had no ²H.", "The remaining notes are on the crystal's structure and ground state.", "The gap in r²SCAN is typically 20 to 30% too narrow, by our tests."], "structure": {"cell": {"a": 8.157, "c": 8.448}, "sites": [["Cs", "4e", 0, 0, 0.2404], ["Na", "4d", 0, 0.5, 0.25], ["H", "8h", 0.2614, 0.2986, 0], ["S", "8h", 0.1576, 0.6526, 0]], "relaxed_in": "r²SCAN", "starting_structure": "a calculated one, made by putting other elements into a structure from the Materials Project or the Crystallography Open Database and relaxing it with the learned potential PET-OMat"}, "values": {"sites": {"Cs": {"Vzz_1e21_V_per_m2": 2.82, "asymmetry": 0.0, "isotope": "133Cs", "quadrupole_coupling_size_MHz": 0.234, "highest_NQR_line_MHz": 0.05}, "Na": {"Vzz_1e21_V_per_m2": -0.67, "asymmetry": 0.0, "Vzz_axis": "along c", "isotope": "23Na", "quadrupole_coupling_size_MHz": 1.69, "highest_NQR_line_MHz": 0.843}, "H": {"Vzz_1e21_V_per_m2": 2.2, "asymmetry": 0.02, "isotope": "2H", "quadrupole_coupling_size_MHz": 0.152, "highest_NQR_line_MHz": 0.115}, "S": {"Vzz_1e21_V_per_m2": 18.0, "asymmetry": 0.08, "isotope": "33S", "quadrupole_coupling_size_MHz": 30.1, "highest_NQR_line_MHz": 15.1}}}, "ground_state": {"method": "r²SCAN", "program": "dft", "energy_above_hull_meV_per_atom": 13, "magnetic_order": "none"}, "run_times": {"this_property": ["r²SCAN single point with electric field gradients (12 atoms, 192 k-points): 16 s on 4 vCPUs (Intel Xeon)."]}}